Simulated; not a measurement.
{"material": "amorphous Zr₀.₈Hf₀.₂O₂ on 4H-SiC", "family": "amorphous insulators on GaN and silicon carbide", "design": {"channel": "4H-SiC", "host": "Zr", "guest": "Hf", "share": 0.2, "nitrogen": 0}, "what": "one periodic stack of amorphous Zr₀.₈Hf₀.₂O₂ and 4H-SiC(0001), with two interfaces", "formula": "Hf6Zr24C120H24O72Si120", "method": "Quenched from the melt with the learned potential PET-MAD, and partly relaxed in r²SCAN with the channel's inner planes held. The barriers use this stack's line-up, HSE06 edges for the channel, and dielectric-dependent PBE0 edges for the vibrating glass. The channel is two mirrored halves, whose backs are capped with hydrogen and face each other across a gap.", "check_against_measurements": {"summary": "Barriers for holes were compared with 18 photoemission values from three groups, mostly of simple oxides on GaN. A change of insulator within one group's values was 0.63 eV off, against 1.03 eV for predicting no change, but among the metal oxides alone it was hardly better than predicting no change. Barriers for electrons failed the same check (1.6 eV off, no better than no change), and oxynitrides, the interface's own dipole and the other properties are unchecked.", "properties": {"barrier for holes": {"bar": "missed, with an error in a change of 0.63 eV, where 0.5 was allowed and predicting no change gives 1.03", "least_change_taken_as_resolved": "0.65 eV"}}, "failed": {"barrier for electrons": "an error in a change of 1.63 eV, against a bar of 0.50 and 1.60 for predicting no change"}}, "known_limit": "Against 12 measured cases on GaN and SiC, ten of this method's conduction edges were within about 0.8 eV, as often high as low. MgO's was about 3 eV too low, and that of an oxide of Al and Ti 1.5 eV too high. So a change in the barrier for electrons between insulators was no better than predicting none.", "caveats": ["By our own rule, a cell is partly crystallised if its cations' strongest Bragg peak is over half a perfect crystal's. Glassy ones have 0.15 to 0.4 of it, and some lie between.", "The hybrid's gaps of these glasses can miss those of real films by about 2 eV either way. Silica's is 9.9 eV against a measured 8.9 (Afanas'ev and Stesmans, 2000), and MgO's barriers on GaN are 2.3 eV for holes and 0.1 for electrons, against a measured 1.2 and 2.8 (Supardan and colleagues, 2019)."], "quench_ps": 13.8, "partly_crystallised": false, "strongest_bragg_peak_of_the_cations": 0.286, "barriers_ev": {"electrons": 0.264, "holes": 2.123}, "r2scan_gap_at_one_k_point_ev": 2.636, "largest_force_left_ev_angstrom": 0.103, "structure_from_learned_potential": {"lattice_angstrom": [[9.228, 5.328, 0.0], [-9.228, 5.328, 0.0], [0.0, 0.0, 43.338]], "sites_fractional": [["Si", 0.9943, 0.4969, 0.6327], ["Si", 0.1623, 0.8372, 0.6323], ["Si", 0.9963, 0.0015, 0.6305], ["Si", 0.1689, 0.3366, 0.6323], ["Si", 0.3311, 0.6712, 0.6321], ["Si", 0.3285, 0.1662, 0.6338], ["Si", 0.5023, 0.502, 0.6336], ["Si", 0.6633, 0.8319, 0.6313], ["Si", 0.4998, 0.0015, 0.632], ["Si", 0.6653, 0.3346, 0.6341], ["Si", 0.8311, 0.6681, 0.6328], ["Si", 0.8302, 0.166, 0.6325], ["C", 0.1617, 0.6672, 0.6186], ["C", 0.3319, 0.0019, 0.6184], ["C", 0.166, 0.1691, 0.6177], ["C", 0.3355, 0.5044, 0.6187], ["C", 0.4974, 0.8343, 0.6173], ["C", 0.4976, 0.3328, 0.6194], ["C", 0.665, 0.666, 0.6178], ["C", 0.8295, 0.0007, 0.6173], ["C", 0.6656, 0.169, 0.6182], ["C", 0.8307, 0.5002, 0.6184], ["C", 0.9968, 0.8339, 0.6175], ["C", 0.9992, 0.3326, 0.6184], ["Si", 0.1655, 0.6667, 0.5746], ["Si", 0.3331, 0.0007, 0.5745], ["Si", 0.167, 0.1674, 0.5742], ["Si", 0.3343, 0.501, 0.5746], ["Si", 0.4993, 0.8333, 0.5741], ["Si", 0.4997, 0.3332, 0.575], ["Si", 0.6662, 0.6662, 0.5743], ["Si", 0.8325, 0.0004, 0.574], ["Si", 0.6664, 0.1673, 0.5745], ["Si", 0.8328, 0.5, 0.5746], ["Si", 0.9994, 0.833, 0.5741], ["Si", 0.9997, 0.3329, 0.5745], ["C", 0.1667, 0.5, 0.5598], ["C", 0.3333, 0.8333, 0.5598], ["C", 0.1667, 1.0, 0.5598], ["C", 0.3333, 0.3333, 0.5598], ["C", 0.5, 0.6667, 0.5598], ["C", 0.5, 0.1667, 0.5598], ["C", 0.6667, 0.5, 0.5598], ["C", 0.8333, 0.8333, 0.5598], ["C", 0.6667, 1.0, 0.5598], ["C", 0.8333, 0.3333, 0.5598], ["C", 0.0, 0.6667, 0.5598], ["C", 0.0, 0.1667, 0.5598], ["Si", 0.1667, 0.5, 0.5161], ["Si", 0.3333, 0.8333, 0.5161], ["Si", 0.1667, 1.0, 0.5161], ["Si", 0.3333, 0.3333, 0.5161], ["Si", 0.5, 0.6667, 0.5161], ["Si", 0.5, 0.1667, 0.5161], ["Si", 0.6667, 0.5, 0.5161], ["Si", 0.8333, 0.8333, 0.5161], ["Si", 0.6667, 1.0, 0.5161], ["Si", 0.8333, 0.3333, 0.5161], ["Si", 0.0, 0.6667, 0.5161], ["Si", 0.0, 0.1667, 0.5161], ["C", 0.1667, 0.6667, 0.5016], ["C", 0.3333, 0.0, 0.5016], ["C", 0.1667, 0.1667, 0.5016], ["C", 0.3333, 0.5, 0.5016], ["C", 0.5, 0.8333, 0.5016], ["C", 0.5, 0.3333, 0.5016], ["C", 0.6667, 0.6667, 0.5016], ["C", 0.8333, 0.0, 0.5016], ["C", 0.6667, 0.1667, 0.5016], ["C", 0.8333, 0.5, 0.5016], ["C", 0.0, 0.8333, 0.5016], ["C", 0.0, 0.3333, 0.5016], ["Si", 0.1667, 0.6667, 0.458], ["Si", 0.3333, 0.0, 0.458], ["Si", 0.1667, 0.1667, 0.458], ["Si", 0.3333, 0.5, 0.458], ["Si", 0.5, 0.8333, 0.458], ["Si", 0.5, 0.3333, 0.458], ["Si", 0.6667, 0.6667, 0.458], ["Si", 0.8333, 0.0, 0.458], ["Si", 0.6667, 0.1667, 0.458], ["Si", 0.8333, 0.5, 0.458], ["Si", 0.0, 0.8333, 0.458], ["Si", 0.0, 0.3333, 0.458], ["C", 1.0, 0.5, 0.4436], ["C", 0.1667, 0.8333, 0.4436], ["C", 0.0, 0.0, 0.4436], ["C", 0.1667, 0.3333, 0.4436], ["C", 0.3333, 0.6667, 0.4436], ["C", 0.3333, 0.1667, 0.4436], ["C", 0.5, 0.5, 0.4436], ["C", 0.6667, 0.8333, 0.4436], ["C", 0.5, 1.0, 0.4436], ["C", 0.6667, 0.3333, 0.4436], ["C", 0.8333, 0.6667, 0.4436], ["C", 0.8333, 0.1667, 0.4436], ["Si", 1.0, 0.5, 0.3999], ["Si", 0.1667, 0.8333, 0.3999], ["Si", 0.0, 0.0, 0.3999], ["Si", 0.1667, 0.3333, 0.3999], ["Si", 0.3333, 0.6667, 0.3999], ["Si", 0.3333, 0.1667, 0.3999], ["Si", 0.5, 0.5, 0.3999], ["Si", 0.6667, 0.8333, 0.3999], ["Si", 0.5, 1.0, 0.3999], ["Si", 0.6667, 0.3333, 0.3999], ["Si", 0.8333, 0.6667, 0.3999], ["Si", 0.8333, 0.1667, 0.3999], ["C", 0.1667, 0.6667, 0.3854], ["C", 0.3333, 0.0, 0.3854], ["C", 0.1667, 0.1667, 0.3854], ["C", 0.3333, 0.5, 0.3854], ["C", 0.5, 0.8333, 0.3854], ["C", 0.5, 0.3333, 0.3854], ["C", 0.6667, 0.6667, 0.3854], ["C", 0.8333, 0.0, 0.3854], ["C", 0.6667, 0.1667, 0.3854], ["C", 0.8333, 0.5, 0.3854], ["C", 0.0, 0.8333, 0.3854], ["C", 0.0, 0.3333, 0.3854], ["H", 0.1667, 0.6667, 0.3607], ["H", 0.3333, 0.0, 0.3607], ["H", 0.1667, 0.1667, 0.3607], ["H", 0.3333, 0.5, 0.3607], ["H", 0.5, 0.8333, 0.3607], ["H", 0.5, 0.3333, 0.3607], ["H", 0.6667, 0.6667, 0.3607], ["H", 0.8333, 0.0, 0.3607], ["H", 0.6667, 0.1667, 0.3607], ["H", 0.8333, 0.5, 0.3607], ["H", 0.0, 0.8333, 0.3607], ["H", 0.0, 0.3333, 0.3607], ["Si", 0.0012, 0.503, 0.0], ["Si", 0.1673, 0.8379, 0.9978], ["Si", 0.9992, 0.9988, 0.9992], ["Si", 0.1712, 0.3388, 0.0021], ["Si", 0.3381, 0.6688, 0.0002], ["Si", 0.3358, 0.1694, 0.9992], ["Si", 0.5074, 0.5009, 0.0026], ["Si", 0.6694, 0.8412, 0.9982], ["Si", 0.5004, 0.0012, 0.9991], ["Si", 0.6692, 0.3337, 0.0006], ["Si", 0.8338, 0.667, 0.9978], ["Si", 0.8408, 0.1697, 0.9997], ["C", 0.17, 0.6707, 0.0129], ["C", 0.3341, 0.0021, 0.0136], ["C", 0.1673, 0.1672, 0.0135], ["C", 0.339, 0.5035, 0.0155], ["C", 0.5022, 0.8359, 0.0142], ["C", 0.5021, 0.332, 0.0156], ["C", 0.6714, 0.6734, 0.0136], ["C", 0.8359, 0.0022, 0.0143], ["C", 0.6706, 0.1667, 0.0135], ["C", 0.8344, 0.5022, 0.0141], ["C", 0.0002, 0.8331, 0.0136], ["C", 0.0026, 0.3368, 0.0151], ["Si", 0.1674, 0.6679, 0.0574], ["Si", 0.3332, 0.0002, 0.0575], ["Si", 0.1667, 0.1662, 0.0577], ["Si", 0.3344, 0.501, 0.0586], ["Si", 0.5006, 0.8338, 0.0578], ["Si", 0.5001, 0.3325, 0.0585], ["Si", 0.6682, 0.6688, 0.0577], ["Si", 0.8336, 0.0001, 0.0579], ["Si", 0.6673, 0.1664, 0.0577], ["Si", 0.8335, 0.5008, 0.0578], ["Si", 0.9998, 0.8329, 0.0574], ["Si", 0.9999, 0.3337, 0.0584], ["C", 0.1667, 0.5, 0.0725], ["C", 0.3333, 0.8333, 0.0725], ["C", 0.1667, 1.0, 0.0725], ["C", 0.3333, 0.3333, 0.0725], ["C", 0.5, 0.6667, 0.0725], ["C", 0.5, 0.1667, 0.0725], ["C", 0.6667, 0.5, 0.0725], ["C", 0.8333, 0.8333, 0.0725], ["C", 0.6667, 1.0, 0.0725], ["C", 0.8333, 0.3333, 0.0725], ["C", 0.0, 0.6667, 0.0725], ["C", 0.0, 0.1667, 0.0725], ["Si", 0.1667, 0.5, 0.1162], ["Si", 0.3333, 0.8333, 0.1162], ["Si", 0.1667, 1.0, 0.1162], ["Si", 0.3333, 0.3333, 0.1162], ["Si", 0.5, 0.6667, 0.1162], ["Si", 0.5, 0.1667, 0.1162], ["Si", 0.6667, 0.5, 0.1162], ["Si", 0.8333, 0.8333, 0.1162], ["Si", 0.6667, 1.0, 0.1162], ["Si", 0.8333, 0.3333, 0.1162], ["Si", 0.0, 0.6667, 0.1162], ["Si", 0.0, 0.1667, 0.1162], ["C", 0.1667, 0.6667, 0.1307], ["C", 0.3333, 0.0, 0.1307], ["C", 0.1667, 0.1667, 0.1307], ["C", 0.3333, 0.5, 0.1307], ["C", 0.5, 0.8333, 0.1307], ["C", 0.5, 0.3333, 0.1307], ["C", 0.6667, 0.6667, 0.1307], ["C", 0.8333, 0.0, 0.1307], ["C", 0.6667, 0.1667, 0.1307], ["C", 0.8333, 0.5, 0.1307], ["C", 0.0, 0.8333, 0.1307], ["C", 0.0, 0.3333, 0.1307], ["Si", 0.1667, 0.6667, 0.1743], ["Si", 0.3333, 0.0, 0.1743], ["Si", 0.1667, 0.1667, 0.1743], ["Si", 0.3333, 0.5, 0.1743], ["Si", 0.5, 0.8333, 0.1743], ["Si", 0.5, 0.3333, 0.1743], ["Si", 0.6667, 0.6667, 0.1743], ["Si", 0.8333, 0.0, 0.1743], ["Si", 0.6667, 0.1667, 0.1743], ["Si", 0.8333, 0.5, 0.1743], ["Si", 0.0, 0.8333, 0.1743], ["Si", 0.0, 0.3333, 0.1743], ["C", 1.0, 0.5, 0.1887], ["C", 0.1667, 0.8333, 0.1887], ["C", 0.0, 0.0, 0.1887], ["C", 0.1667, 0.3333, 0.1887], ["C", 0.3333, 0.6667, 0.1887], ["C", 0.3333, 0.1667, 0.1887], ["C", 0.5, 0.5, 0.1887], ["C", 0.6667, 0.8333, 0.1887], ["C", 0.5, 1.0, 0.1887], ["C", 0.6667, 0.3333, 0.1887], ["C", 0.8333, 0.6667, 0.1887], ["C", 0.8333, 0.1667, 0.1887], ["Si", 1.0, 0.5, 0.2324], ["Si", 0.1667, 0.8333, 0.2324], ["Si", 0.0, 0.0, 0.2324], ["Si", 0.1667, 0.3333, 0.2324], ["Si", 0.3333, 0.6667, 0.2324], ["Si", 0.3333, 0.1667, 0.2324], ["Si", 0.5, 0.5, 0.2324], ["Si", 0.6667, 0.8333, 0.2324], ["Si", 0.5, 1.0, 0.2324], ["Si", 0.6667, 0.3333, 0.2324], ["Si", 0.8333, 0.6667, 0.2324], ["Si", 0.8333, 0.1667, 0.2324], ["C", 0.1667, 0.6667, 0.2469], ["C", 0.3333, 0.0, 0.2469], ["C", 0.1667, 0.1667, 0.2469], ["C", 0.3333, 0.5, 0.2469], ["C", 0.5, 0.8333, 0.2469], ["C", 0.5, 0.3333, 0.2469], ["C", 0.6667, 0.6667, 0.2469], ["C", 0.8333, 0.0, 0.2469], ["C", 0.6667, 0.1667, 0.2469], ["C", 0.8333, 0.5, 0.2469], ["C", 0.0, 0.8333, 0.2469], ["C", 0.0, 0.3333, 0.2469], ["H", 0.1667, 0.6667, 0.2716], ["H", 0.3333, 0.0, 0.2716], ["H", 0.1667, 0.1667, 0.2716], ["H", 0.3333, 0.5, 0.2716], ["H", 0.5, 0.8333, 0.2716], ["H", 0.5, 0.3333, 0.2716], ["H", 0.6667, 0.6667, 0.2716], ["H", 0.8333, 0.0, 0.2716], ["H", 0.6667, 0.1667, 0.2716], ["H", 0.8333, 0.5, 0.2716], ["H", 0.0, 0.8333, 0.2716], ["H", 0.0, 0.3333, 0.2716], ["O", 0.1709, 0.1781, 0.7267], ["O", 0.6587, 0.9897, 0.9033], ["O", 0.5031, 0.4147, 0.7343], ["Zr", 0.8874, 0.1098, 0.8135], ["Zr", 0.8413, 0.0083, 0.9275], ["O", 0.3583, 0.557, 0.8475], ["O", 0.4663, 0.7148, 0.7826], ["O", 0.1071, 0.5118, 0.8377], ["O", 0.3542, 0.6667, 0.9616], ["O", 0.3013, 0.2927, 0.868], ["O", 0.311, 0.0895, 0.8358], ["O", 0.2138, 0.3918, 0.9107], ["O", 0.6631, 0.3281, 0.9628], ["Zr", 0.7194, 0.198, 0.8829], ["O", 0.7198, 0.9633, 0.7858], ["O", 0.1829, 0.3625, 0.9646], ["O", 0.6995, 0.615, 0.8656], ["O", 0.9438, 0.2894, 0.7867], ["Zr", 0.4976, 0.5466, 0.7729], ["Zr", 0.0883, 0.9823, 0.7045], ["O", 0.5013, 0.8652, 0.7241], ["Zr", 0.331, 0.863, 0.6988], ["O", 0.9061, 0.2081, 0.9029], ["O", 0.8179, 0.1618, 0.6709], ["O", 0.6956, 0.6843, 0.7971], ["Zr", 0.0286, 0.3662, 0.9351], ["O", 0.9617, 0.6726, 0.9053], ["O", 0.3158, 0.6793, 0.6703], ["Zr", 0.8431, 0.7291, 0.83], ["O", 0.694, 0.1375, 0.7273], ["O", 0.9244, 0.9411, 0.8395], ["Hf", 0.5154, 0.2248, 0.8124], ["Zr", 0.4755, 0.8488, 0.9283], ["Zr", 0.3693, 0.971, 0.8646], ["O", 0.5659, 0.1124, 0.8445], ["O", 0.2842, 0.7854, 0.8401], ["O", 0.7149, 0.3904, 0.8099], ["O", 0.0068, 0.0881, 0.7793], ["O", 0.9949, 0.0031, 0.6677], ["O", 0.8668, 0.9798, 0.7239], ["O", 0.9787, 0.8047, 0.7892], ["O", 0.8446, 0.2527, 0.843], ["O", 0.8291, 0.6595, 0.9598], ["O", 0.4995, 0.9935, 0.6698], ["Zr", 0.1138, 0.7712, 0.7592], ["O", 0.9499, 0.6235, 0.84], ["O", 0.823, 0.6664, 0.6703], ["O", 0.9864, 0.4754, 0.6708], ["Zr", 0.6978, 0.5662, 0.707], ["O", 0.2601, 0.4444, 0.7849], ["Hf", 0.9139, 0.4337, 0.8131], ["Zr", 0.271, 0.6427, 0.8047], ["O", 0.5098, 0.495, 0.6724], ["O", 0.4862, 0.1053, 0.9017], ["O", 0.8684, 0.1761, 0.9615], ["O", 0.4923, 0.9939, 0.9616], ["O", 0.0632, 0.49, 0.895], ["O", 0.056, 0.0611, 0.904], ["O", 0.9993, 0.3481, 0.7246], ["O", 0.1575, 0.849, 0.9601], ["O", 0.9863, 0.9878, 0.9611], ["Zr", 0.8434, 0.8577, 0.7629], ["O", 0.6661, 0.6907, 0.7389], ["O", 0.7227, 0.3694, 0.9019], ["O", 0.2844, 0.4623, 0.7269], ["O", 0.827, 0.8156, 0.9134], ["O", 0.3109, 0.8054, 0.8995], ["O", 0.5159, 0.1162, 0.7777], ["Zr", 0.0457, 0.8777, 0.9258], ["O", 0.5149, 0.4362, 0.9086], ["O", 0.5176, 0.4918, 0.9652], ["O", 0.966, 0.8051, 0.731], ["Hf", 0.3861, 0.5127, 0.9363], ["O", 0.6728, 0.8679, 0.9603], ["Zr", 0.345, 0.3362, 0.7019], ["Zr", 0.1065, 0.6695, 0.8732], ["O", 0.8004, 0.4791, 0.7264], ["O", 0.6593, 0.832, 0.6686], ["Hf", 0.8074, 0.32, 0.7043], ["Zr", 0.7075, 0.9821, 0.701], ["Zr", 0.7509, 0.5969, 0.915], ["O", 0.166, 0.8561, 0.6704], ["O", 0.6741, 0.3408, 0.672], ["Zr", 0.1606, 0.3931, 0.8661], ["O", 0.1518, 0.9058, 0.8792], ["O", 0.4785, 0.4056, 0.812], ["O", 0.0702, 0.2137, 0.8403], ["O", 0.9984, 0.496, 0.9624], ["Hf", 0.1342, 0.0806, 0.8604], ["Zr", 0.4823, 0.4763, 0.8571], ["Zr", 0.1623, 0.5099, 0.6991], ["O", 0.2517, 0.9534, 0.7279], ["Hf", 0.1025, 0.2914, 0.7576], ["O", 0.345, 0.1785, 0.9611], ["Zr", 0.5318, 0.943, 0.7673], ["Zr", 0.5114, 0.26, 0.9314], ["O", 0.3111, 0.8317, 0.7793], ["O", 0.1905, 0.3573, 0.6703], ["O", 0.1734, 0.6787, 0.7223], ["O", 0.3128, 0.1667, 0.6721], ["O", 0.4935, 0.6799, 0.9105], ["O", 0.0707, 0.5862, 0.7829]]}, "structure_after_r2scan": {"lattice_angstrom": [[9.228, 5.328, 0.0], [-9.228, 5.328, 0.0], [0.0, 0.0, 43.338]], "sites_fractional": [["Si", 0.9975, 0.4956, 0.6329], ["Si", 0.1618, 0.8347, 0.6321], ["Si", 0.9973, 0.0, 0.6306], ["Si", 0.1696, 0.3333, 0.6322], ["Si", 0.3315, 0.6695, 0.6323], ["Si", 0.3306, 0.1638, 0.6329], ["Si", 0.5022, 0.4992, 0.6339], ["Si", 0.6638, 0.8309, 0.6317], ["Si", 0.4983, 0.9984, 0.6327], ["Si", 0.667, 0.3345, 0.634], ["Si", 0.8317, 0.6667, 0.6327], ["Si", 0.8305, 0.1632, 0.6323], ["C", 0.1627, 0.666, 0.6186], ["C", 0.332, 0.999, 0.6182], ["C", 0.1668, 0.1668, 0.6176], ["C", 0.3357, 0.5026, 0.619], ["C", 0.498, 0.8329, 0.6176], ["C", 0.4991, 0.3317, 0.6191], ["C", 0.6649, 0.6646, 0.6181], ["C", 0.8303, 0.9987, 0.6173], ["C", 0.665, 0.1669, 0.6188], ["C", 0.8331, 0.4995, 0.6186], ["C", 0.9969, 0.8326, 0.6174], ["C", 1.0, 0.3305, 0.6185], ["Si", 0.1656, 0.6665, 0.5746], ["Si", 0.3333, 0.0, 0.5745], ["Si", 0.1669, 0.167, 0.5742], ["Si", 0.3344, 0.5008, 0.5747], ["Si", 0.4994, 0.8331, 0.5742], ["Si", 0.5, 0.333, 0.5749], ["Si", 0.666, 0.6658, 0.5745], ["Si", 0.8326, 0.9999, 0.574], ["Si", 0.6661, 0.1668, 0.5748], ["Si", 0.8333, 0.4998, 0.5747], ["Si", 0.9993, 0.8327, 0.5741], ["Si", 0.9999, 0.3324, 0.5745], ["C", 0.1667, 0.5, 0.5598], ["C", 0.3333, 0.8333, 0.5598], ["C", 0.1667, 1.0, 0.5598], ["C", 0.3333, 0.3333, 0.5598], ["C", 0.5, 0.6667, 0.5598], ["C", 0.5, 0.1667, 0.5598], ["C", 0.6667, 0.5, 0.5598], ["C", 0.8333, 0.8333, 0.5598], ["C", 0.6667, 1.0, 0.5598], ["C", 0.8333, 0.3333, 0.5598], ["C", 0.0, 0.6667, 0.5598], ["C", 0.0, 0.1667, 0.5598], ["Si", 0.1667, 0.5, 0.5161], ["Si", 0.3333, 0.8333, 0.5161], ["Si", 0.1667, 1.0, 0.5161], ["Si", 0.3333, 0.3333, 0.5161], ["Si", 0.5, 0.6667, 0.5161], ["Si", 0.5, 0.1667, 0.5161], ["Si", 0.6667, 0.5, 0.5161], ["Si", 0.8333, 0.8333, 0.5161], ["Si", 0.6667, 1.0, 0.5161], ["Si", 0.8333, 0.3333, 0.5161], ["Si", 0.0, 0.6667, 0.5161], ["Si", 0.0, 0.1667, 0.5161], ["C", 0.1667, 0.6667, 0.5016], ["C", 0.3333, 0.0, 0.5016], ["C", 0.1667, 0.1667, 0.5016], ["C", 0.3333, 0.5, 0.5016], ["C", 0.5, 0.8333, 0.5016], ["C", 0.5, 0.3333, 0.5016], ["C", 0.6667, 0.6667, 0.5016], ["C", 0.8333, 0.0, 0.5016], ["C", 0.6667, 0.1667, 0.5016], ["C", 0.8333, 0.5, 0.5016], ["C", 0.0, 0.8333, 0.5016], ["C", 0.0, 0.3333, 0.5016], ["Si", 0.1667, 0.6667, 0.458], ["Si", 0.3333, 0.0, 0.458], ["Si", 0.1667, 0.1667, 0.458], ["Si", 0.3333, 0.5, 0.458], ["Si", 0.5, 0.8333, 0.458], ["Si", 0.5, 0.3333, 0.458], ["Si", 0.6667, 0.6667, 0.458], ["Si", 0.8333, 0.0, 0.458], ["Si", 0.6667, 0.1667, 0.458], ["Si", 0.8333, 0.5, 0.458], ["Si", 0.0, 0.8333, 0.458], ["Si", 0.0, 0.3333, 0.458], ["C", 1.0, 0.5, 0.4436], ["C", 0.1667, 0.8333, 0.4436], ["C", 0.0, 0.0, 0.4436], ["C", 0.1667, 0.3333, 0.4436], ["C", 0.3333, 0.6667, 0.4436], ["C", 0.3333, 0.1667, 0.4436], ["C", 0.5, 0.5, 0.4436], ["C", 0.6667, 0.8333, 0.4436], ["C", 0.5, 1.0, 0.4436], ["C", 0.6667, 0.3333, 0.4436], ["C", 0.8333, 0.6667, 0.4436], ["C", 0.8333, 0.1667, 0.4436], ["Si", 1.0, 0.5, 0.3999], ["Si", 0.1667, 0.8333, 0.3999], ["Si", 0.0, 0.0, 0.3999], ["Si", 0.1667, 0.3333, 0.3999], ["Si", 0.3333, 0.6667, 0.3999], ["Si", 0.3333, 0.1667, 0.3999], ["Si", 0.5, 0.5, 0.3999], ["Si", 0.6667, 0.8333, 0.3999], ["Si", 0.5, 1.0, 0.3999], ["Si", 0.6667, 0.3333, 0.3999], ["Si", 0.8333, 0.6667, 0.3999], ["Si", 0.8333, 0.1667, 0.3999], ["C", 0.1667, 0.6667, 0.3854], ["C", 0.3333, 0.0, 0.3854], ["C", 0.1667, 0.1667, 0.3854], ["C", 0.3333, 0.5, 0.3854], ["C", 0.5, 0.8333, 0.3854], ["C", 0.5, 0.3333, 0.3854], ["C", 0.6667, 0.6667, 0.3854], ["C", 0.8333, 0.0, 0.3854], ["C", 0.6667, 0.1667, 0.3854], ["C", 0.8333, 0.5, 0.3854], ["C", 0.0, 0.8333, 0.3854], ["C", 0.0, 0.3333, 0.3854], ["H", 0.1667, 0.6667, 0.3607], ["H", 0.3333, 0.0, 0.3607], ["H", 0.1667, 0.1667, 0.3607], ["H", 0.3333, 0.5, 0.3607], ["H", 0.5, 0.8333, 0.3607], ["H", 0.5, 0.3333, 0.3607], ["H", 0.6667, 0.6667, 0.3607], ["H", 0.8333, 0.0, 0.3607], ["H", 0.6667, 0.1667, 0.3607], ["H", 0.8333, 0.5, 0.3607], ["H", 0.0, 0.8333, 0.3607], ["H", 0.0, 0.3333, 0.3607], ["Si", 0.9998, 0.5012, 0.0002], ["Si", 0.1661, 0.8351, 0.9983], ["Si", 0.997, 0.9957, 0.9998], ["Si", 0.1679, 0.3348, 0.002], ["Si", 0.3359, 0.6644, 1.0], ["Si", 0.3347, 0.1688, 0.9994], ["Si", 0.5095, 0.5022, 0.002], ["Si", 0.6672, 0.8387, 0.9989], ["Si", 0.4984, 0.9987, 0.9987], ["Si", 0.6668, 0.3321, 0.0001], ["Si", 0.8341, 0.6674, 0.9981], ["Si", 0.8376, 0.1671, 1.0], ["C", 0.1689, 0.6682, 0.013], ["C", 0.3332, 0.0008, 0.0135], ["C", 0.1654, 0.165, 0.0135], ["C", 0.3377, 0.4999, 0.0149], ["C", 0.4993, 0.8333, 0.0141], ["C", 0.5015, 0.3324, 0.0153], ["C", 0.6715, 0.6729, 0.014], ["C", 0.8344, 0.0008, 0.0145], ["C", 0.6682, 0.165, 0.0133], ["C", 0.8328, 0.5007, 0.0137], ["C", 0.0, 0.8318, 0.0141], ["C", 0.0007, 0.3348, 0.0151], ["Si", 0.1673, 0.6674, 0.0575], ["Si", 0.3331, 0.9999, 0.0574], ["Si", 0.1663, 0.1657, 0.0578], ["Si", 0.3343, 0.5002, 0.0584], ["Si", 0.4998, 0.8333, 0.0578], ["Si", 0.5001, 0.3327, 0.0583], ["Si", 0.6682, 0.6685, 0.0578], ["Si", 0.8333, 0.9998, 0.058], ["Si", 0.6668, 0.166, 0.0575], ["Si", 0.833, 0.5004, 0.0577], ["Si", 0.9997, 0.8327, 0.0577], ["Si", 0.9996, 0.3333, 0.0583], ["C", 0.1667, 0.5, 0.0725], ["C", 0.3333, 0.8333, 0.0725], ["C", 0.1667, 1.0, 0.0725], ["C", 0.3333, 0.3333, 0.0725], ["C", 0.5, 0.6667, 0.0725], ["C", 0.5, 0.1667, 0.0725], ["C", 0.6667, 0.5, 0.0725], ["C", 0.8333, 0.8333, 0.0725], ["C", 0.6667, 1.0, 0.0725], ["C", 0.8333, 0.3333, 0.0725], ["C", 0.0, 0.6667, 0.0725], ["C", 0.0, 0.1667, 0.0725], ["Si", 0.1667, 0.5, 0.1162], ["Si", 0.3333, 0.8333, 0.1162], ["Si", 0.1667, 1.0, 0.1162], ["Si", 0.3333, 0.3333, 0.1162], ["Si", 0.5, 0.6667, 0.1162], ["Si", 0.5, 0.1667, 0.1162], ["Si", 0.6667, 0.5, 0.1162], ["Si", 0.8333, 0.8333, 0.1162], ["Si", 0.6667, 1.0, 0.1162], ["Si", 0.8333, 0.3333, 0.1162], ["Si", 0.0, 0.6667, 0.1162], ["Si", 0.0, 0.1667, 0.1162], ["C", 0.1667, 0.6667, 0.1307], ["C", 0.3333, 0.0, 0.1307], ["C", 0.1667, 0.1667, 0.1307], ["C", 0.3333, 0.5, 0.1307], ["C", 0.5, 0.8333, 0.1307], ["C", 0.5, 0.3333, 0.1307], ["C", 0.6667, 0.6667, 0.1307], ["C", 0.8333, 0.0, 0.1307], ["C", 0.6667, 0.1667, 0.1307], ["C", 0.8333, 0.5, 0.1307], ["C", 0.0, 0.8333, 0.1307], ["C", 0.0, 0.3333, 0.1307], ["Si", 0.1667, 0.6667, 0.1743], ["Si", 0.3333, 0.0, 0.1743], ["Si", 0.1667, 0.1667, 0.1743], ["Si", 0.3333, 0.5, 0.1743], ["Si", 0.5, 0.8333, 0.1743], ["Si", 0.5, 0.3333, 0.1743], ["Si", 0.6667, 0.6667, 0.1743], ["Si", 0.8333, 0.0, 0.1743], ["Si", 0.6667, 0.1667, 0.1743], ["Si", 0.8333, 0.5, 0.1743], ["Si", 0.0, 0.8333, 0.1743], ["Si", 0.0, 0.3333, 0.1743], ["C", 1.0, 0.5, 0.1887], ["C", 0.1667, 0.8333, 0.1887], ["C", 0.0, 0.0, 0.1887], ["C", 0.1667, 0.3333, 0.1887], ["C", 0.3333, 0.6667, 0.1887], ["C", 0.3333, 0.1667, 0.1887], ["C", 0.5, 0.5, 0.1887], ["C", 0.6667, 0.8333, 0.1887], ["C", 0.5, 1.0, 0.1887], ["C", 0.6667, 0.3333, 0.1887], ["C", 0.8333, 0.6667, 0.1887], ["C", 0.8333, 0.1667, 0.1887], ["Si", 1.0, 0.5, 0.2324], ["Si", 0.1667, 0.8333, 0.2324], ["Si", 0.0, 0.0, 0.2324], ["Si", 0.1667, 0.3333, 0.2324], ["Si", 0.3333, 0.6667, 0.2324], ["Si", 0.3333, 0.1667, 0.2324], ["Si", 0.5, 0.5, 0.2324], ["Si", 0.6667, 0.8333, 0.2324], ["Si", 0.5, 1.0, 0.2324], ["Si", 0.6667, 0.3333, 0.2324], ["Si", 0.8333, 0.6667, 0.2324], ["Si", 0.8333, 0.1667, 0.2324], ["C", 0.1667, 0.6667, 0.2469], ["C", 0.3333, 0.0, 0.2469], ["C", 0.1667, 0.1667, 0.2469], ["C", 0.3333, 0.5, 0.2469], ["C", 0.5, 0.8333, 0.2469], ["C", 0.5, 0.3333, 0.2469], ["C", 0.6667, 0.6667, 0.2469], ["C", 0.8333, 0.0, 0.2469], ["C", 0.6667, 0.1667, 0.2469], ["C", 0.8333, 0.5, 0.2469], ["C", 0.0, 0.8333, 0.2469], ["C", 0.0, 0.3333, 0.2469], ["H", 0.1667, 0.6667, 0.2716], ["H", 0.3333, 0.0, 0.2716], ["H", 0.1667, 0.1667, 0.2716], ["H", 0.3333, 0.5, 0.2716], ["H", 0.5, 0.8333, 0.2716], ["H", 0.5, 0.3333, 0.2716], ["H", 0.6667, 0.6667, 0.2716], ["H", 0.8333, 0.0, 0.2716], ["H", 0.6667, 0.1667, 0.2716], ["H", 0.8333, 0.5, 0.2716], ["H", 0.0, 0.8333, 0.2716], ["H", 0.0, 0.3333, 0.2716], ["O", 0.1628, 0.1621, 0.7259], ["O", 0.6528, 0.9622, 0.904], ["O", 0.5022, 0.3853, 0.7337], ["Zr", 0.8608, 0.0638, 0.8133], ["Zr", 0.8392, 0.9977, 0.9286], ["O", 0.3135, 0.5043, 0.8464], ["O", 0.4295, 0.6677, 0.7846], ["O", 0.0645, 0.4595, 0.8371], ["O", 0.3496, 0.6542, 0.9617], ["O", 0.259, 0.2463, 0.8707], ["O", 0.2847, 0.046, 0.8382], ["O", 0.1981, 0.3947, 0.9091], ["O", 0.6581, 0.324, 0.9624], ["Zr", 0.6935, 0.1497, 0.8812], ["O", 0.6914, 0.9144, 0.7862], ["O", 0.1726, 0.3508, 0.9641], ["O", 0.6525, 0.5746, 0.8657], ["O", 0.9084, 0.2394, 0.7853], ["Zr", 0.4631, 0.502, 0.7698], ["Zr", 0.061, 0.958, 0.7059], ["O", 0.4918, 0.8605, 0.7256], ["Zr", 0.3177, 0.8542, 0.6993], ["O", 0.9062, 0.1872, 0.9012], ["O", 0.8181, 0.1567, 0.6706], ["O", 0.6569, 0.6323, 0.7958], ["Zr", 0.0129, 0.3557, 0.9355], ["O", 0.9076, 0.6376, 0.9041], ["O", 0.3157, 0.6759, 0.6706], ["Zr", 0.798, 0.6775, 0.8298], ["O", 0.7012, 0.144, 0.7249], ["O", 0.8938, 0.8906, 0.8397], ["Hf", 0.4795, 0.1722, 0.8126], ["Zr", 0.4677, 0.828, 0.9292], ["Zr", 0.3416, 0.9191, 0.8663], ["O", 0.5355, 0.0588, 0.8439], ["O", 0.2398, 0.7342, 0.8408], ["O", 0.6781, 0.3365, 0.8132], ["O", 0.9817, 0.0445, 0.7793], ["O", 0.9958, 0.0016, 0.6678], ["O", 0.8565, 0.9645, 0.7246], ["O", 0.9387, 0.7545, 0.7877], ["O", 0.8231, 0.2063, 0.8421], ["O", 0.8367, 0.6696, 0.9599], ["O", 0.4916, 0.9861, 0.6708], ["Zr", 0.0753, 0.7229, 0.7576], ["O", 0.908, 0.5748, 0.8389], ["O", 0.8252, 0.6662, 0.6703], ["O", 0.9966, 0.474, 0.671], ["Zr", 0.7011, 0.5568, 0.7062], ["O", 0.2255, 0.397, 0.7829], ["Hf", 0.879, 0.3843, 0.8114], ["Zr", 0.231, 0.5932, 0.8057], ["O", 0.5087, 0.4872, 0.6726], ["O", 0.4633, 0.0514, 0.9022], ["O", 0.8604, 0.1707, 0.9614], ["O", 0.4897, 0.9924, 0.9607], ["O", 0.0166, 0.4545, 0.8944], ["O", 0.0345, 0.0205, 0.9045], ["O", 0.0052, 0.3373, 0.7239], ["O", 0.1525, 0.8385, 0.9604], ["O", 0.9788, 0.9775, 0.9618], ["Zr", 0.8124, 0.8184, 0.7626], ["O", 0.6394, 0.6636, 0.7376], ["O", 0.6902, 0.3085, 0.9012], ["O", 0.3087, 0.465, 0.7267], ["O", 0.7976, 0.7999, 0.9143], ["O", 0.3009, 0.7606, 0.9001], ["O", 0.4869, 0.0649, 0.7782], ["Zr", 0.0135, 0.8349, 0.9287], ["O", 0.4842, 0.3921, 0.9104], ["O", 0.5294, 0.5052, 0.9644], ["O", 0.9322, 0.77, 0.7294], ["Hf", 0.3697, 0.482, 0.9365], ["O", 0.6667, 0.8635, 0.9613], ["Zr", 0.346, 0.3187, 0.7013], ["Zr", 0.0575, 0.6294, 0.8728], ["O", 0.8134, 0.4797, 0.7267], ["O", 0.6595, 0.8329, 0.6689], ["Hf", 0.8185, 0.3223, 0.7026], ["Zr", 0.6989, 0.9797, 0.7017], ["Zr", 0.6976, 0.5891, 0.9166], ["O", 0.1605, 0.8485, 0.6703], ["O", 0.68, 0.3465, 0.6722], ["Zr", 0.1036, 0.3366, 0.8673], ["O", 0.1288, 0.8604, 0.8819], ["O", 0.4371, 0.3506, 0.8111], ["O", 0.0441, 0.1637, 0.8392], ["O", 0.9979, 0.4942, 0.9625], ["Hf", 0.1057, 0.0332, 0.8611], ["Zr", 0.4347, 0.4226, 0.8553], ["Zr", 0.1754, 0.5, 0.6997], ["O", 0.218, 0.9227, 0.7293], ["Hf", 0.0697, 0.2449, 0.7571], ["O", 0.3445, 0.1797, 0.9615], ["Zr", 0.4914, 0.8834, 0.7707], ["Zr", 0.5049, 0.2193, 0.9313], ["O", 0.2695, 0.7818, 0.7802], ["O", 0.1926, 0.3479, 0.6704], ["O", 0.1689, 0.6618, 0.7219], ["O", 0.3218, 0.1623, 0.6711], ["O", 0.5036, 0.6549, 0.9138], ["O", 0.0334, 0.5384, 0.7821]]}, "definitions": "The barrier for holes is the channel's valence edge less the insulator's, and that for electrons is the insulator's conduction edge less the channel's. By our own rule, the glass's valence edge passes over one filled level for every 20 anions, which in oxides usually puts it 0.2 to 0.7 eV under the highest, and with nitrogen can put it further. Its conduction edge passes over up to as many empty levels that are spread over fewer than ten atoms.", "run_times": ["r²SCAN and HSE06 on the channel's crystal (8 atoms): 8 s on 16 vCPUs (Intel Xeon).", "melt, quench and vibrations of the glass with PET-MAD, 6 runs (105 atoms): 776 to 2,480 s each on 4 vCPUs (AMD EPYC, Intel Xeon).", "r²SCAN relaxation of the glass in the DFT code, 6 runs (105 atoms): 126 to 591 s each on 16 vCPUs (AMD EPYC, Intel Xeon).", "levels of the glass in the DFT code, once with HSE06 and twice with dielectric-dependent PBE0, 6 runs (105 atoms): 230 to 538 s each on 16 vCPUs (AMD EPYC, Intel Xeon).", "melt and quench of the insulator on the channel with PET-MAD, 10 runs (270 atoms): 775 to 1,828 s each on 16 vCPUs (AMD EPYC, Intel Xeon).", "r²SCAN relaxation of the stack in the DFT code, 10 runs (366 atoms): 192 to 492 s each on 16 vCPUs (AMD EPYC, Intel Xeon)."]}